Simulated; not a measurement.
{"title": "On fluorinated bixbyite In₂O₃(111), with 3.4 F per nm², one In atom takes 3 CH₃COO in exchange for the surface's halide", "sort": "ligand exchange", "process": "A model of a step in thermal atomic layer etching. Materials and reagents are varied systematically, so this pair needn't be a known or workable etch.", "surface": "fluorinated bixbyite In₂O₃(111), with 3.4 F per nm². The reacting atom is one of the top In atoms, chosen for its bonds to F. It starts with 3 O and 3 F as neighbours, of which no F is terminal.", "notation": "Each energy is that of its equation's right side less the left, so it's negative where energy is released. What isn't in square brackets is a gas.", "series": [{"series": "On fluorides and fluorinated surfaces, a metal atom takes 3 CH₃COO in exchange for the surface's halide", "what_changes": "the surface", "here": "fluorinated bixbyite In₂O₃(111), with 3.4 F per nm²"}, {"series": "On fluorinated bixbyite In₂O₃(111), with 3.4 F per nm², one In atom takes 3 of an anionic ligand in exchange for the surface's halide", "what_changes": "the ligand", "here": "CH₃COO"}, {"series": "On fluorinated bixbyite In₂O₃(111), with 3.4 F per nm², one In atom takes one CH₃COO after another", "what_changes": "their number", "here": 3}, {"series": "On fluorides and fluorinated surfaces, a metal atom takes as many CH₃COO as its valence", "what_changes": "the surface", "here": "fluorinated bixbyite In₂O₃(111), with 3.4 F per nm²"}], "method": {"slab": "The slab was cut from the bulk crystal, with 3 trilayers, of which the lowest is held. Some of the top layer's O were each exchanged for two F, at places that were sought with the learned potential PET-MAD and ranked in r²SCAN+rVV10. Its back has the same ending, which is held too. For this record DFT relaxed all but the 43 held atoms of the slab's 126 (In₄₈O₆₆F₁₂), in a periodic cell of 14.32 by 14.32 Å at 120° (1.78 nm²) that is 27.5 Å high.", "dft": "Plane-wave PAW DFT in our DFT code, with a cutoff of 570 eV (around which the plane waves fade out), a 2×2 mesh of k-points shifted from Γ by 0.5 and 0.5 of a step, Gaussian smearing of 0.02 eV and a dipole correction. Each gas is one molecule in a box, at the same cutoff. Structures were converged on r²SCAN+rVV10's own forces, to 0.03 eV/Å unless a doubt says otherwise, by our optimiser, in which a learned potential only chooses the next point. Each energy is then a single point with a search for lower electronic states, magnetic ones included. The values in HSE06-D3(BJ), rev-vdW-DF2, RPBE and ωB97M-V are such single points on r²SCAN+rVV10's structures, and not those methods' own minima or saddles. RPBE has no dispersion term, so can put a state that dispersion binds, as it does a large adsorbed molecule, far too high.", "search": "Each changed surface was searched with the potential PET-MAD-S 1.6, learned from r²SCAN without spin, with D3(BJ) added, in 432 to 576 relaxations from random starts, short hot dynamics, ligands placed anew and hops of anions. Only forms in which every ligand is whole and bonded to the reacting atom, and no other metal atom has moved by over 1.6 Å, were counted. Those counts include a deeper search, from new starts and with more moves of anions, for the surface with 2 CH₃COO on its In atom and 2 F fewer, the surface with 3 CH₃COO on its In atom and 3 F fewer and the surface without its In atom and 3 F. The vacancy was also searched without the limit on moves, which gained 0.1 eV at most. Molecules' shapes and spins were searched with the learned potential OrbMol-v2. DFT relaxed the lowest one or few of each, and its own lowest is given. A lower form may exist."}, "known_errors": ["This sort missed our check against the temperatures at which chlorosilanes and TiCl₄ begin to etch fluoride powders, which tests only an order. Over 17 cases, the energy of an atom's whole removal from one flat face in r²SCAN+rVV10 put 28 of 38 like pairs (74%) in the measured order, where the mark was 75% and chance gives 50%. Those cases rest on seven slabs, and no other ligand or sort of surface was tested.", "A search with twice the effort and another seed led DFT to a form of one of the changed surfaces over 0.1 eV lower in 11 of 46 repeated cases (by up to 1.33 eV). Those repeats were made without any deeper search. On halides, slabs with 1.5 to 2.1 times the atoms changed 12 cases' energies by 0.076 eV on average (2.1% of their mean size), and by at most 0.22. VASP, on the same structures and where it found the same total moments, changed 26 cases' energies by 0.035 eV on average (1.3% of their mean size), and by at most 0.18. A finer k-mesh changed 24 cases' energies by 0.007 eV on average (0.2% of their mean size), and by at most 0.08.", "With two or more ligands on the atom, one search alone can miss a far lower form. ", "Molecules and crystals passed our check of the changes between like cases, against measured or tabulated enthalpies, which include the vibrations that these energies lack. r²SCAN+rVV10's mean errors, with their shares of the enthalpies' mean size, were 0.17 eV (5%) for 19 sublimations of halides, 0.10 eV (9%) for 13 gaseous dimers and adducts, 0.31 eV (33%) for 9 gas reactions that each exchange two to four F for Cl (half of it from InF₃ alone) and 0.33 eV (35%) for 4 reactions that form gaseous acetylacetonates. In the first two groups its values mostly lie above the enthalpies. On r²SCAN+rVV10's structures the four shares were 4, 8, 50 and 52% in HSE06-D3(BJ); 11, 10, 39 and 46% in rev-vdW-DF2; 43, 42, 41 and 53% in RPBE; 4, 5, 35 and 24% in ωB97M-V.", "Energies are electronic ones, extrapolated to no smearing, with no zero-point, thermal or entropy terms and no spin–orbit coupling. They hold for this slab and coverage, and the slab's size wasn't varied for this case.", "These are differences between minima. No barrier was calculated, nor any decomposition of the ligands, and each gas is the one written molecule, though some would condense or form larger ones."], "values": [{"quantity": "energy to take up the last ligand from its acid", "definition": "[the surface with 2 CH₃COO on its In atom and 2 F fewer] + CH₃COOH → [the surface with 3 CH₃COO on its In atom and 3 F fewer] + HF", "eV": {"r²SCAN+rVV10": -0.14, "HSE06-D3(BJ)": -0.19, "rev-vdW-DF2": -0.02, "RPBE": 0.64, "ωB97M-V": -0.21}, "agreement": "The 4 methods with dispersion agree on the sign, and span 0.19 eV, or 136% of r²SCAN+rVV10's value. RPBE, without dispersion, has the opposite sign to r²SCAN+rVV10."}, {"quantity": "energy for the atom to leave with its ligands", "definition": "[the surface with 3 CH₃COO on its In atom and 3 F fewer] → [the surface without its In atom and 3 F] + In(CH₃COO)₃", "eV": {"r²SCAN+rVV10": 5.5, "HSE06-D3(BJ)": 5.33, "rev-vdW-DF2": 4.29, "RPBE": 1.33, "ωB97M-V": 5.82}, "agreement": "The 4 methods with dispersion agree on the sign, and span 1.53 eV, or 28% of r²SCAN+rVV10's value. RPBE, without dispersion, has the same sign as r²SCAN+rVV10."}, {"quantity": "energy for the atom to leave as its plain halide", "definition": "[the starting surface] → [the surface without its In atom and 3 F] + InF₃", "eV": {"r²SCAN+rVV10": 6.65, "HSE06-D3(BJ)": 6.17, "rev-vdW-DF2": 5.54, "RPBE": 3.88, "ωB97M-V": 6.68}, "agreement": "The 4 methods with dispersion agree on the sign, and span 1.14 eV, or 17% of r²SCAN+rVV10's value. RPBE, without dispersion, has the same sign as r²SCAN+rVV10."}, {"quantity": "energy of the whole removal from this site", "definition": "[the starting surface] + 3 CH₃COOH → [the surface without its In atom and 3 F] + In(CH₃COO)₃ + 3 HF", "eV": {"r²SCAN+rVV10": 5.06, "HSE06-D3(BJ)": 4.7, "rev-vdW-DF2": 4.19, "RPBE": 2.99, "ωB97M-V": 5.16}, "agreement": "The 4 methods with dispersion agree on the sign, and span 0.97 eV, or 19% of r²SCAN+rVV10's value. RPBE, without dispersion, has the same sign as r²SCAN+rVV10."}], "notes": ["In the search for the surface with 2 CH₃COO on its In atom and 2 F fewer, the learned potential met a form 0.45 eV below its own lowest, in which a ligand was no longer bonded to the reacting atom, and which DFT didn't calculate. That form was passed over, so the state may be metastable.", "In the search for the surface with 3 CH₃COO on its In atom and 3 F fewer, the learned potential met a form 1.20 eV below its own lowest, in which a ligand was no longer bonded to the reacting atom, and which DFT didn't calculate. That form was passed over, so the state may be metastable."], "states": {"about": "All of these are r²SCAN+rVV10's, unless a key names another method. An atom's number is its place in the cell, and a bonded neighbour is any atom within about 1.3 times the sum of the covalent radii. A slab's gap and edges are those of the whole thin slab at its k-points, surface states and underside included, so they aren't the material's own. Those points omit Γ, so they can overstate even the slab's gap, and serve only to compare states. Where a molecule has no bound empty level, its LUMO is a state of its box. The dipole is the whole cell's, and is positive where its positive end is on top. Numbers differ from state to state. Positions are those of the reacting atom, its ligands and their bonded neighbours, or of the atoms around a vacancy, with the vacuum along +z.", "each": [{"state": "the starting surface", "formula": "In₄₈O₆₆F₁₂", "bonded_neighbours_Å": {"In102": "O85 2.11, O86 2.11, O84 2.11, F122 2.22, F123 2.22, F121 2.22"}, "bonds_that_tie_it_to_the_surface_Å": {"In102": [2.11, 2.11, 2.11, 2.22, 2.22, 2.22]}, "bader_charges_e": {"In102": 2.03}, "gap_eV": {"r²SCAN+rVV10": 1.99, "HSE06-D3(BJ)": 2.96}, "band_edges_from_the_vacuum_eV": {"r²SCAN+rVV10": {"highest_filled": -7.25, "lowest_empty": -5.26}, "HSE06-D3(BJ)": {"highest_filled": -7.94, "lowest_empty": -4.98}}, "dipole_e_Å": 0.04, "positions_Å": "O84 15.99 0.97 12.30; O85 14.33 -1.93 12.30; O86 12.65 0.96 12.30; In102 14.32 0.00 13.16; F121 14.38 1.89 14.32; F122 12.66 -0.89 14.32; F123 15.92 -0.99 14.32"}, {"state": "the surface with 2 CH₃COO on its In atom and 2 F fewer", "formula": "In₄₈C₄H₆O₇₀F₁₀", "other_starts_relaxed_by_dft_lie_higher_by_eV": [0.0, 0.07, 0.12], "bonded_neighbours_Å": {"In102": "O85 2.09, O86 2.10, O84 2.11, O125 2.27, O132 2.28, F121 2.26"}, "bonds_that_tie_it_to_the_surface_Å": {"In102": [2.09, 2.1, 2.11, 2.26]}, "ligands'_bonds_to_metal_atoms_Å": ["CH₃COO: O125–In99 2.43, O125–In102 2.27, O128–In110 2.19", "CH₃COO: O132–In100 2.31, O132–In102 2.28, O135–In109 2.21"], "rise_from_its_starting_place_Å": -0.06, "bader_charges_e": {"In102": 1.99, "O125": -1.31, "O128": -1.22, "O132": -1.31, "O135": -1.22, "sum over the ligands": -1.37}, "gap_eV": {"r²SCAN+rVV10": 2.03, "HSE06-D3(BJ)": 3.0}, "dipole_e_Å": 0.73}, {"state": "the surface with 3 CH₃COO on its In atom and 3 F fewer", "formula": "In₄₈C₆H₉O₇₂F₉", "other_starts_relaxed_by_dft_lie_higher_by_eV": [0.18, 0.25, 0.26], "bonded_neighbours_Å": {"In102": "O86 2.10, O84 2.10, O85 2.10, O124 2.30, O138 2.30, O131 2.30"}, "bonds_that_tie_it_to_the_surface_Å": {"In102": [2.1, 2.1, 2.1]}, "ligands'_bonds_to_metal_atoms_Å": ["CH₃COO: O124–In99 2.35, O124–In102 2.30, O127–In110 2.20", "CH₃COO: O131–In100 2.35, O131–In102 2.30, O134–In109 2.20", "CH₃COO: O138–In101 2.35, O138–In102 2.30, O141–In111 2.20"], "rise_from_its_starting_place_Å": -0.08, "bader_charges_e": {"In102": 1.97, "O124": -1.31, "O127": -1.22, "O131": -1.31, "O134": -1.22, "O138": -1.31, "O141": -1.22, "sum over the ligands": -2.08}, "gap_eV": {"r²SCAN+rVV10": 2.05, "HSE06-D3(BJ)": 3.02}, "band_edges_from_the_vacuum_eV": {"r²SCAN+rVV10": {"highest_filled": -6.33, "lowest_empty": -4.27}, "HSE06-D3(BJ)": {"highest_filled": -7.02, "lowest_empty": -4.01}}, "dipole_e_Å": 0.95, "positions_Å": "O84 15.96 1.05 12.31; O85 14.41 -1.95 12.31; O86 12.59 0.90 12.31; In99 17.85 0.00 13.08; In100 12.56 3.05 13.08; In101 12.56 -3.05 13.08; In102 14.32 0.00 13.09; In109 16.30 2.99 13.53; In110 15.92 -3.21 13.53; In111 10.74 0.22 13.53; O124 16.06 -0.36 14.55; C125 16.20 -1.11 15.60; C126 16.62 -0.45 16.86; O127 16.02 -2.34 15.55; H128 17.56 0.08 16.67; H129 16.75 -1.17 17.66; H130 15.90 0.32 17.14; O131 13.76 1.68 14.55; C132 14.34 2.19 15.59; C133 13.54 2.25 16.85; O134 15.50 2.64 15.55; H135 14.12 2.68 17.67; H136 13.17 1.26 17.11; H137 12.66 2.86 16.66; O138 13.14 -1.33 14.56; C139 12.42 -1.07 15.60; C140 12.77 -1.79 16.86; O141 11.45 -0.30 15.55; H142 12.10 -1.51 17.67; H143 13.81 -1.60 17.12; H144 12.70 -2.86 16.66"}, {"state": "CH₃COOH", "formula": "C₂H₄O₂", "bonded_neighbours_Å": {"H1": "O2 0.97"}, "bader_charges_e": {"H1": 0.59, "O5": -1.23}}, {"state": "HF", "formula": "HF", "bonded_neighbours_Å": {"H1": "F2 0.92"}, "bader_charges_e": {"H1": 0.72, "F2": -0.72}}, {"state": "the surface without its In atom and 3 F", "formula": "In₄₇O₆₆F₉", "other_starts_relaxed_by_dft_lie_higher_by_eV": [0.38, 0.4, 0.47], "bonded_neighbours_Å": {"O86": "In110 2.06, In61 2.08, In100 2.13", "O85": "In109 2.06, In59 2.08, In101 2.13", "O84": "In108 2.06, In60 2.08, In99 2.13", "F120": "In110 2.12, In101 2.21", "F121": "In109 2.12, In99 2.21", "In110": "O86 2.06, O92 2.15, O89 2.15, O117 2.16, F120 2.12", "In109": "O85 2.06, O91 2.15, O88 2.15, O119 2.16, F121 2.12", "In108": "O84 2.06, O90 2.15, O87 2.15, O118 2.16, F122 2.12"}, "gap_eV": {"r²SCAN+rVV10": 1.71, "HSE06-D3(BJ)": 2.71}, "dipole_e_Å": 0.43, "positions_Å": "O84 16.06 0.93 12.23; O85 14.26 -1.97 12.23; O86 12.65 1.04 12.23; In108 16.14 2.71 13.27; In109 15.75 -2.93 13.27; In110 11.07 0.22 13.27; F120 12.13 -1.15 14.48; F121 16.41 -1.32 14.48"}, {"state": "In(CH₃COO)₃", "formula": "InC₆H₉O₆", "bonded_neighbours_Å": {"In1": "O19 2.20, O12 2.20, O5 2.20, O2 2.20, O9 2.20, O16 2.20, C10 2.54, C3 2.54, C17 2.54"}, "bader_charges_e": {"In1": 1.96, "O2": -1.23, "O5": -1.23, "O9": -1.23, "O12": -1.23, "O16": -1.23, "O19": -1.23}, "homo_lumo_gap_eV": {"r²SCAN+rVV10": 5.8, "HSE06-D3(BJ)": 6.89}, "positions_Å": "In1 9.77 9.23 9.37; O2 9.95 11.20 8.41; C3 11.21 11.04 8.32; C4 12.06 12.12 7.73; O5 11.75 9.98 8.75; H6 12.93 11.69 7.23; H7 11.48 12.75 7.06; H8 12.43 12.74 8.55; O9 7.68 8.73 8.93; C10 8.05 7.99 7.97; C11 7.04 7.24 7.16; O12 9.29 7.88 7.70; H13 6.94 6.24 7.60; H14 6.07 7.73 7.20; H15 7.39 7.12 6.14; O16 10.33 7.79 10.93; C17 10.06 8.65 11.83; C18 10.26 8.33 13.27; O19 9.64 9.80 11.48; H20 11.23 8.75 13.58; H21 10.28 7.26 13.43; H22 9.49 8.81 13.87"}, {"state": "InF₃", "formula": "InF₃", "bonded_neighbours_Å": {"In1": "F4 1.92, F3 1.92, F2 1.92"}, "bader_charges_e": {"In1": 2.05, "F4": -0.68}}]}, "run_times": ["r²SCAN+rVV10 relaxation in our DFT code, with the learned potential PET-MAD choosing the steps, 17 runs (122 to 144 atoms): 87 to 724 s each on 16 vCPUs (AMD EPYC, Intel Xeon).", "r²SCAN+rVV10 single point in our DFT code, with a search for lower electronic states, 17 runs (122 to 144 atoms): 194 to 959 s each on 16 vCPUs (AMD EPYC, Intel Xeon, Intel Xeon 6975P-C).", "search for low forms with the learned potential PET-MAD and D3(BJ), 9 runs (122 to 144 atoms): 1,326 to 3,901 s each on 16 vCPUs (AMD EPYC, Intel Xeon).", "search for low forms with the learned potential PET-MAD and D3(BJ) (126 atoms): 1,986 s on 32 vCPUs (AMD EPYC).", "rev-vdW-DF2 single point in our DFT code, with a search for lower electronic states, 5 runs (122 to 144 atoms): 163 to 410 s each on 16 vCPUs (AMD EPYC, AMD EPYC 9755, Intel Xeon).", "RPBE single point in our DFT code, with a search for lower electronic states, 5 runs (122 to 144 atoms): 143 to 304 s each on 16 vCPUs (AMD EPYC, Intel Xeon 6975P-C).", "HSE06-D3(BJ) single point in our DFT code, with a search for lower electronic states, 2 runs (122 to 126 atoms): 30 to 31 s each on one H200.", "ωB97M-V single point in our DFT code, with a search for lower electronic states, 2 runs (122 to 126 atoms): 99 to 112 s each on one H200.", "HSE06-D3(BJ) single point in our DFT code, with a search for lower electronic states, 3 runs (122 to 144 atoms): 34 to 44 s each on one H100.", "ωB97M-V single point in our DFT code, with a search for lower electronic states, 3 runs (122 to 144 atoms): 114 to 161 s each on one H100.", "search for a molecule's low forms with the learned potential OrbMol-v2, 4 runs (2 to 22 atoms): 14 to 89 s each on 8 vCPUs (AMD EPYC, Intel Xeon).", "r²SCAN+rVV10 relaxation of a molecule in our DFT code, with the learned potential OrbMol-v2 choosing the steps, 4 runs (2 to 22 atoms): 12 to 65 s each on 16 vCPUs (AMD EPYC, Intel Xeon).", "r²SCAN+rVV10 single point of a molecule in our DFT code, with a search for lower electronic states, 3 runs (2 to 8 atoms): 32 to 40 s each on 8 vCPUs (AMD EPYC).", "rev-vdW-DF2 single point of a molecule in our DFT code, with a search for lower electronic states, 3 runs (2 to 8 atoms): 18 to 25 s each on 8 vCPUs (AMD EPYC).", "RPBE single point of a molecule in our DFT code, with a search for lower electronic states, 3 runs (2 to 8 atoms): 9 to 12 s each on 8 vCPUs (AMD EPYC).", "HSE06-D3(BJ) single point of a molecule in our DFT code, with a search for lower electronic states, 3 runs (2 to 8 atoms): 19 to 28 s each on 8 vCPUs (AMD EPYC).", "ωB97M-V single point of a molecule in our DFT code, with a search for lower electronic states, 3 runs (2 to 8 atoms): 58 to 117 s each on 8 vCPUs (AMD EPYC).", "r²SCAN+rVV10 single point of a molecule in our DFT code, with a search for lower electronic states (22 atoms): 99 s on 16 vCPUs (AMD EPYC 9755).", "rev-vdW-DF2 single point of a molecule in our DFT code, with a search for lower electronic states (22 atoms): 35 s on 16 vCPUs (AMD EPYC).", "RPBE single point of a molecule in our DFT code, with a search for lower electronic states (22 atoms): 22 s on 16 vCPUs (Intel Xeon).", "HSE06-D3(BJ) single point of a molecule in our DFT code, with a search for lower electronic states (22 atoms): 102 s on 16 vCPUs (AMD EPYC).", "ωB97M-V single point of a molecule in our DFT code, with a search for lower electronic states (22 atoms): 155 s on 16 vCPUs (AMD EPYC)."]}